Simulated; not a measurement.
{"reaction": "GeMe3(nPr) → GeMe3 + nPr", "what": "Loss of nPr from trimethyl(propyl)germane as a radical, in the gas", "ligands": {"Me": "methyl", "nPr": "propyl"}, "about": "Each species is calculated as one uncharged molecule in vacuum, in its lowest form found, whatever its form in a real solid, liquid or vapour. Molecules are chosen to fill series, and some have never been made.", "series": ["Loss of nPr from MMe3(nPr) as a radical, in the gas", "Loss of X from GeMe3X as a radical, in the gas", "Loss of nPr from Ge(nPr)Z3 as a radical, in the gas"], "method": {"program": "The DFT code, in Gaussian basis sets, with all electrons and scalar relativity (X2C).", "structures": "Shapes, conformers and spins were searched with the learned potential OrbMol-v2. The lowest few of each spin were then relaxed in PBE0-D3(BJ), which also gave the harmonic vibrations. That used x2c-TZVPPall on C and H, and the energies' basis on other atoms.", "energies": "Single points on those structures, each with a search for lower electronic states, in x2c-TZVPPall (quadruple zeta from K on) with added diffuse functions, and with no counterpoise correction. Open shells are unrestricted, and so is a singlet where that lowers it. Each species has the spin that is lowest in ωB97M-V, which is the main method. ωB97M(2) is a double hybrid.", "CCSD(T)": "On restricted Hartree–Fock orbitals, in x2c-TZVPPall, plus MP2's change on going to x2c-QZVPPall with added diffuse functions. Hf to Hg instead have cc-pwCVTZ-PP and cc-pwCVQZ-PP, with core potentials. The valence is correlated, with any shells just under it, and the rest is frozen. It isn't extrapolated to a complete basis.", "thermal_terms": "An ideal gas at 1 bar, of rigid rotors with PBE0-D3(BJ)'s unscaled harmonic vibrations. The entropy of modes under about 100 cm⁻¹ is damped by Grimme's formula. Only one conformer counts, so entropies and free energies of floppy molecules are rough. All the methods share these terms, and the spin–orbit shift.", "charges_and_bond_orders": "Intrinsic charges and spin populations come from the DFT code's own form of intrinsic atomic orbitals, and bond orders are Wiberg–Mayer indices in similar orbitals.", "spin_orbit_coupling": "Only degenerate radicals' first-order lowering is counted, from their PBE0 orbitals, or for a free atom from the DFT code's built-in PBE atom."}, "check_against_measurements": "On 36 measured main-group bond enthalpies (nearly all to H, halogens or alkyls, and none of them to Ga or In), ωB97M-V is off by a mean of 10 kJ/mol (3.1%), and passes the marks that were set beforehand. Its changes between like molecules are 18% off, and 40 of the 40 clear ones have the right sign. The other methods' mean errors are PBE0-D3(BJ) 4.7% on 39, r²SCAN-D4 5.4% on 39, ωB97M(2) 3.3%, CCSD(T) 3.3% on 38. Cases that the two ωB97M functionals were probably fitted to don't count for those.", "check_of_the_search": "Of 139 random reactions that were searched again, with 2.5 times the effort and other random starts, 0 of 263 species and 2 of 32 saddles came out over 4 kJ/mol lower. The largest fall in a barrier was 41 kJ/mol (13%). The reaction enthalpies moved by a mean of 0.1 kJ/mol (0.04%). That leaves out 1 whose repeat hadn't ended.", "products_less_reactants": {"enthalpy_at_298_K_kJ_per_mol": {"ωB97M-V": 322.4, "PBE0-D3(BJ)": 311.4, "r²SCAN-D4": 294.6, "ωB97M(2)": 331.2, "CCSD(T)": 329.4}, "agreement": "The 5 values agree on its sign. They span 37 kJ/mol, or 11% of ωB97M-V's.", "its_parts_kJ_per_mol": {"ωB97M-V electronic energy": 336.9, "spin–orbit shift": 0.0, "PBE0-D3(BJ) zero-point energy": -17.6, "heating to 298 K": 3.1}, "PBE0-D3(BJ)_entropy_at_298_K_J_per_mol_K": 190, "ωB97M-V_Gibbs_energy_at_1_bar_kJ_per_mol": {"298 K": 266, "500 K": 226, "700 K": 186}, "D3(BJ)_dispersion's_part_of_PBE0's_value_kJ_per_mol": 13.2}, "the_broken_bond_in_PBE0-D3(BJ)": {"ligand": "nPr", "distances_Å": {"Ge–C": 1.959}, "bond_order": 0.89, "relaxed_force_constant_N_per_m": 250, "ligand's_intrinsic_charge_e": -0.24, "ligand's_Bader_charge_e": -0.39, "electronic_energy_to_part_the_unrelaxed_fragments_kJ_per_mol": 361, "their_relaxation_afterwards_kJ_per_mol": {"the rest": 0, "the ligand": -35}}, "ceilings_on_the_rate": {"method": "A rough ceiling, as no path was searched: the equilibrium constant, times the rate at which the two products would rejoin if every collision of hard spheres 5 Å across did so, and at most kT/h. A barrier to rejoining, a change of spin or the need to line up makes the real rate lower, perhaps by powers of ten. It's the forward rate alone, in the high-pressure limit, so a small molecule at a reactor's pressure can be far slower, and a surface far faster. The rates aren't checked against measurements, and an error of 10 kJ/mol changes one 8-fold at 300 °C. The methods share their entropies, whose error can be tenfold too, and isn't in the spread.", "200 °C": {"log10_of_the_rate_per_s": {"ωB97M-V": -15.7, "PBE0-D3(BJ)": -14.5, "r²SCAN-D4": -12.6, "ωB97M(2)": -16.6, "CCSD(T)": -16.4}, "spread_across_methods_in_powers_of_ten": 4.0, "in_ωB97M-V": {"set_by": "the products' parting", "ΔH_kJ_per_mol": 322, "log10_of_the_prefactor_of_exp(−ΔH/RT)_per_s": 19.9}}, "300 °C": {"log10_of_the_rate_per_s": {"ωB97M-V": -9.4, "PBE0-D3(BJ)": -8.4, "r²SCAN-D4": -6.9, "ωB97M(2)": -10.2, "CCSD(T)": -10.1}, "spread_across_methods_in_powers_of_ten": 3.3, "in_ωB97M-V": {"set_by": "the products' parting", "ΔH_kJ_per_mol": 321, "log10_of_the_prefactor_of_exp(−ΔH/RT)_per_s": 19.9}}, "400 °C": {"log10_of_the_rate_per_s": {"ωB97M-V": -5.1, "PBE0-D3(BJ)": -4.2, "r²SCAN-D4": -2.9, "ωB97M(2)": -5.8, "CCSD(T)": -5.6}, "spread_across_methods_in_powers_of_ten": 2.8, "in_ωB97M-V": {"set_by": "the products' parting", "ΔH_kJ_per_mol": 321, "log10_of_the_prefactor_of_exp(−ΔH/RT)_per_s": 19.8}}}, "species": [{"species": "GeMe3(nPr)", "name": "trimethyl(propyl)germane", "formula": "C6H16Ge", "spin": "singlet", "starts_relaxed": {"by the learned potential": 32, "by DFT, until clearly higher": 3}, "in_PBE0-D3(BJ)": {"bonds_to_the_centre": [{"ligand": "Me", "count": 3, "distances_Å": {"Ge–C": 1.954}, "bond_order": 0.91, "relaxed_force_constant_N_per_m": 254, "ligand's_intrinsic_charge_e": -0.26}, {"ligand": "nPr", "count": 1, "distances_Å": {"Ge–C": 1.959}, "bond_order": 0.89, "relaxed_force_constant_N_per_m": 250, "ligand's_intrinsic_charge_e": -0.24}], "angles_degrees": {"C–Ge–C": [109, 110]}, "centre's_charge_e": {"intrinsic": 1.02, "Bader": 1.6}, "dipole_moment_D": 0.04, "highest_filled_level_eV": -7.57, "orbital_gap_eV": 7.31, "zero_point_energy_kJ_per_mol": 534.3, "entropy_at_298_K_J_per_mol_K": 451, "strongest_harmonic_infrared_bands_[cm⁻¹,km/mol]": [[606, 55], [837, 141], [3039, 75], [3114, 82], [3143, 68]], "atoms_Å": "Ge 0.000 0.000 0.000; C 0.541 -0.896 1.650; H -0.178 -0.700 2.447; H 0.598 -1.974 1.495; H 1.521 -0.546 1.976; C 1.329 -0.348 -1.388; H 2.315 -0.001 -1.074; H 1.062 0.163 -2.314; H 1.393 -1.418 -1.593; C -1.733 -0.690 -0.574; H -2.490 -0.508 0.190; H -2.053 -0.204 -1.497; H -1.678 -1.765 -0.754; C 1.035 4.076 0.989; C 1.167 2.580 0.753; C -0.136 1.929 0.312; H 0.711 4.587 0.079; H 0.294 4.285 1.764; H 1.982 4.521 1.303; H 1.526 2.101 1.670; H 1.941 2.401 -0.001; H -0.914 2.094 1.064; H -0.497 2.395 -0.611"}}, {"species": "GeMe3", "name": "trimethylgermanium", "formula": "C3H9Ge", "spin": "doublet", "⟨S²⟩_in_ωB97M-V": 0.751, "starts_relaxed": {"by the learned potential": 16, "by DFT, until clearly higher": 1}, "in_PBE0-D3(BJ)": {"bonds_to_the_centre": [{"ligand": "Me", "count": 3, "distances_Å": {"Ge–C": 1.962}, "bond_order": 0.94, "relaxed_force_constant_N_per_m": 238, "ligand's_intrinsic_charge_e": -0.24}], "angles_degrees": {"C–Ge–C": [110]}, "centre's_charge_e": {"intrinsic": 0.71, "Bader": 1.12}, "centre's_intrinsic_spin_population": 0.85, "dipole_moment_D": 0.63, "highest_filled_level_eV": -5.24, "orbital_gap_eV": 3.33, "zero_point_energy_kJ_per_mol": 285.1, "entropy_at_298_K_J_per_mol_K": 354, "strongest_harmonic_infrared_bands_[cm⁻¹,km/mol]": [[592, 64], [840, 120], [3043, 33], [3132, 24], [3158, 20]], "atoms_Å": "Ge 0.000 0.000 0.000; C 1.305 0.403 -1.408; H 0.815 0.469 -2.379; H 1.784 1.363 -1.193; H 2.074 -0.368 -1.454; C -1.364 1.409 0.058; H -0.885 2.368 0.274; H -2.096 1.201 0.838; H -1.881 1.484 -0.898; C 0.912 -0.106 1.733; H 1.391 0.853 1.950; H 1.676 -0.882 1.718; H 0.201 -0.328 2.529"}}, {"species": "nPr", "name": "propyl radical", "formula": "C3H7", "smiles": "[CH2]CC", "spin": "doublet", "⟨S²⟩_in_ωB97M-V": 0.753}], "run_times": ["search over shapes, conformers and spins, with the learned potential OrbMol-v2, 3 runs (10 to 23 atoms): 22 to 244 s each on 4 vCPUs (AMD EPYC).", "PBE0-D3(BJ) relaxations and vibrations, in the DFT code (23 atoms): 203 s on 8 vCPUs (AMD EPYC).", "single points in four functionals, with PBE0's charges and bond orders, in the DFT code (23 atoms): 109 s on 8 vCPUs (AMD EPYC).", "PBE0-D3(BJ) relaxations and vibrations, in the DFT code, 2 runs (10 to 13 atoms): 15 to 67 s each on 4 vCPUs (AMD EPYC).", "single points in four functionals, with PBE0's charges and bond orders, in the DFT code, 2 runs (10 to 13 atoms): 35 to 63 s each on 4 vCPUs (AMD EPYC).", "CCSD(T) in a triple-zeta basis, and MP2 in a quadruple-zeta one, in the DFT code (23 atoms): 466 s on 32 vCPUs (Intel Xeon).", "CCSD(T) in a triple-zeta basis, and MP2 in a quadruple-zeta one, in the DFT code (13 atoms): 96 s on 16 vCPUs (AMD EPYC).", "CCSD(T) in a triple-zeta basis, and MP2 in a quadruple-zeta one, in the DFT code (10 atoms): 22 s on 8 vCPUs (AMD EPYC).", "PBE0-D3(BJ) single points of the two unrelaxed fragments, in the DFT code (13 atoms): 4 s on 8 vCPUs (AMD EPYC)."]}